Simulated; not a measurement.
{"material": "amorphous In₈₀Ga₂₀ oxide", "family": "amorphous oxide semiconductors", "design": {"base": "In", "second": "Ga", "second_percent": 20, "third": null, "third_percent": 0, "fourth": null, "fourth_percent": 0}, "nominal_atomic_percent": {"Ga": 8.0, "In": 32.0, "O": 60.0}, "method": "One cell of this glass, which learned potentials quenched from the melt and DFT then relaxed. One cell's values scatter about the glass's. Springs kept the hot anions from pairing. So fast a quench leaves more disorder than a real glass has, and the composition may really crystallise or unmix. VASP then calculated the cells in r²SCAN+rVV10 at one k-point, without spin. A cell counts as relaxed if no force is over 0.15 eV/Å. A learned potential proposes how the ions follow a strain or a field, and directions in which it slides are pinned. That can leave one cell's modulus a fifth too high. The moduli are Voigt's averages, an upper bound. Neighbours are counted within 1.32 times the cation's usual distance to its three nearest anions, and their means are over the cations. The mean bond length averages each kind of bond's median. The formation energy is from the elements' crystals and molecules, whose runs had their own cutoff and k-meshes, with no correction. The electrons' responses are plain r²SCAN's. The spectrum is of independent electrons on a finer mesh, with the empty bands raised by HSE06's shift. Tauc's line is fitted where α is 30,000 to 200,000 per cm, and no gap is given where it ends well below the cells' lowest transitions. The index is at 633 nm, from ε∞ in a finite field, with that spectrum's dispersion.", "check_against_measurements": {"summary": "Against measurements on dense films and bulk glasses of oxides and oxynitrides, this method's mean error, and its root-mean-square error in a change, were: density 1% low and 5% (45 cases); Young's modulus 18% low and 21% (29 cases); index 1% high and 3% (34 cases); dielectric constant κ 3% low and 37% (76 cases); Tauc gap 13% low and 23% (31 cases, and 1 with no value). Over amorphous materials of all sorts, they were 1% high and 2% for 50 bond lengths, and 1% high and 13% for 53 coordination numbers. No formation energy or thermal conductivity was compared.", "properties": {"density": {"bar": "met", "least_change_taken_as_resolved": "12%"}, "Young's modulus": {"bar": "missed, with an error in a change of 21% (23% among films), against a bar of 11% and 64% for predicting no change", "least_change_taken_as_resolved": "26%"}, "refractive index": {"bar": "missed, with an error in a change of 4.1% among films, against a bar of 3.5% and 19% for predicting no change", "least_change_taken_as_resolved": "7%"}, "dielectric constant κ": {"bar": "missed, with an error in a change of 37% (45% among films), against a bar of 15% and 90% for predicting no change", "least_change_taken_as_resolved": "57%"}, "mean bond length": {"bar": "missed, with an error in a change of 2.7% among films, against a bar of 2% and 22% for predicting no change", "least_change_taken_as_resolved": "4%"}, "mean coordination number": {"bar": "missed, with an error in a change of 13% (15% among films), against a bar of 10% and 69% for predicting no change", "least_change_taken_as_resolved": "17%"}}}, "atoms_in_the_cell": {"Ga": 8, "In": 32, "O": 60}, "density_g_per_cm3": 6.694, "youngs_modulus_gpa": 111.607, "mean_coordination": 5.55, "mean_bond_length_angstrom": 2.12, "formation_energy_ev_per_atom": -1.835, "bulk_modulus_gpa": 112.552, "shear_modulus_gpa": 41.809, "failures": [], "structure_from_the_learned_potential": {"cubic_cell_side_angstrom": 10.899, "positions_angstrom": {"Ga": [[2.388, 2.93, 4.591], [0.9, 7.795, 10.367], [2.703, 9.99, 8.611], [4.362, 5.512, 4.523], [9.234, 0.126, 4.159], [7.785, 2.023, 6.445], [0.225, 6.443, 2.737], [9.699, 6.766, 7.588]], "In": [[4.175, 8.654, 6.28], [1.025, 5.222, 6.135], [9.736, 3.444, 4.353], [0.823, 4.812, 9.311], [0.78, 1.611, 6.953], [3.085, 8.14, 3.187], [6.278, 3.487, 3.421], [0.708, 9.025, 6.488], [5.553, 0.783, 8.657], [8.961, 3.324, 8.697], [8.917, 8.766, 1.871], [4.404, 0.871, 5.529], [3.694, 1.679, 2.239], [6.758, 5.737, 7.102], [0.509, 10.456, 0.694], [2.747, 2.212, 10.007], [5.694, 3.911, 10.283], [4.032, 3.925, 7.192], [6.045, 6.694, 1.395], [7.717, 8.923, 6.444], [4.165, 9.808, 0.456], [3.147, 4.966, 1.35], [0.725, 2.877, 1.463], [8.679, 6.536, 4.081], [8.623, 4.011, 1.386], [7.497, 0.902, 0.506], [1.239, 10.489, 3.754], [3.673, 6.646, 9.141], [9.491, 10.626, 8.629], [6.618, 8.624, 9.341], [8.91, 6.369, 10.532], [6.169, 9.659, 3.139]], "O": [[7.432, 10.183, 8.124], [4.725, 2.39, 4.03], [5.986, 7.919, 7.204], [2.439, 5.192, 7.888], [2.22, 9.653, 2.026], [2.974, 2.261, 6.34], [10.641, 5.341, 4.239], [9.792, 5.85, 1.572], [9.909, 2.717, 2.4], [4.622, 5.724, 0.107], [10.751, 10.886, 5.371], [2.826, 4.692, 5.16], [2.293, 3.443, 2.756], [10.157, 7.896, 3.4], [4.487, 2.689, 8.849], [8.469, 1.802, 4.723], [0.607, 3.045, 5.413], [5.226, 5.262, 8.463], [8.031, 4.559, 3.62], [10.341, 4.824, 7.619], [10.554, 8.498, 0.637], [1.735, 3.949, 0.087], [1.092, 2.633, 8.746], [7.598, 7.959, 0.214], [7.07, 2.623, 1.675], [4.615, 8.39, 9.821], [4.237, 7.277, 4.7], [8.05, 6.619, 8.608], [1.782, 1.225, 0.869], [7.216, 5.184, 0.379], [6.115, 1.424, 6.699], [0.209, 7.058, 6.386], [8.289, 6.834, 6.055], [2.562, 1.115, 4.013], [5.507, 4.682, 5.702], [7.92, 9.84, 4.654], [4.081, 10.56, 7.333], [4.807, 8.326, 1.936], [3.583, 0.28, 9.808], [4.989, 5.156, 2.81], [9.584, 0.326, 10.589], [9.745, 4.174, 10.382], [9.663, 8.881, 7.483], [7.299, 7.62, 2.911], [7.835, 3.797, 6.994], [1.744, 9.392, 10.158], [7.211, 2.388, 9.724], [2.03, 6.436, 2.509], [4.182, 3.003, 0.667], [4.94, 9.933, 4.75], [1.023, 10.644, 7.868], [7.803, 10.492, 2.12], [4.988, 0.156, 1.919], [10.613, 6.82, 9.328], [6.166, 10.57, 10.357], [9.362, 1.56, 7.521], [10.375, 10.719, 2.673], [2.058, 6.42, 10.467], [2.149, 9.042, 4.951], [2.676, 8.263, 7.752]]}}, "structure_relaxed_by_dft": {"cubic_cell_side_angstrom": 10.88, "positions_angstrom": {"Ga": [[2.377, 2.915, 4.58], [0.907, 7.782, 10.349], [2.699, 9.974, 8.596], [4.36, 5.494, 4.502], [9.199, 0.144, 4.118], [7.761, 2.005, 6.437], [0.249, 6.433, 2.736], [9.685, 6.751, 7.564]], "In": [[4.165, 8.632, 6.28], [1.022, 5.207, 6.125], [9.697, 3.455, 4.377], [0.824, 4.799, 9.3], [0.768, 1.609, 6.945], [3.097, 8.128, 3.194], [6.279, 3.471, 3.462], [0.69, 9.016, 6.469], [5.54, 0.79, 8.65], [8.955, 3.324, 8.678], [8.904, 8.769, 1.864], [4.379, 0.856, 5.516], [3.693, 1.675, 2.229], [6.753, 5.718, 7.076], [0.501, 10.457, 0.681], [2.741, 2.211, 9.995], [5.692, 3.907, 10.256], [4.03, 3.902, 7.167], [6.042, 6.682, 1.383], [7.687, 8.91, 6.428], [4.107, 9.781, 0.473], [3.156, 4.957, 1.344], [0.714, 2.884, 1.468], [8.686, 6.546, 4.071], [8.605, 4.003, 1.401], [7.462, 0.913, 0.52], [1.226, 10.458, 3.734], [3.672, 6.633, 9.119], [9.46, 10.602, 8.624], [6.591, 8.627, 9.333], [8.905, 6.364, 10.514], [6.16, 9.637, 3.134]], "O": [[7.405, 10.19, 8.095], [4.706, 2.379, 4.029], [5.97, 7.894, 7.212], [2.435, 5.171, 7.879], [2.222, 9.622, 2.01], [2.949, 2.238, 6.338], [10.628, 5.339, 4.237], [9.796, 5.842, 1.562], [9.894, 2.716, 2.43], [4.625, 5.714, 0.088], [10.723, 10.875, 5.349], [2.83, 4.681, 5.165], [2.284, 3.445, 2.75], [10.17, 7.911, 3.384], [4.476, 2.687, 8.834], [8.416, 1.807, 4.695], [0.594, 3.04, 5.405], [5.219, 5.247, 8.424], [8.018, 4.573, 3.606], [10.328, 4.805, 7.597], [10.507, 8.507, 0.589], [1.737, 3.942, 0.09], [1.072, 2.615, 8.744], [7.589, 7.953, 0.204], [7.05, 2.621, 1.694], [4.591, 8.378, 9.817], [4.251, 7.262, 4.706], [8.042, 6.572, 8.593], [1.776, 1.23, 0.878], [7.214, 5.177, 0.376], [6.072, 1.448, 6.69], [0.218, 7.05, 6.356], [8.272, 6.831, 6.038], [2.553, 1.095, 3.999], [5.524, 4.644, 5.664], [7.911, 9.813, 4.638], [4.078, 10.533, 7.326], [4.804, 8.305, 1.939], [3.58, 0.289, 9.798], [4.987, 5.141, 2.787], [9.55, 0.34, 10.576], [9.737, 4.151, 10.378], [9.632, 8.858, 7.478], [7.297, 7.61, 2.898], [7.846, 3.795, 6.955], [1.758, 9.385, 10.159], [7.203, 2.39, 9.703], [2.058, 6.42, 2.519], [4.189, 2.993, 0.661], [4.957, 9.905, 4.762], [1.017, 10.621, 7.853], [7.797, 10.499, 2.137], [4.983, 0.145, 1.92], [10.61, 6.795, 9.302], [6.154, 10.552, 10.348], [9.346, 1.55, 7.506], [10.358, 10.716, 2.638], [2.072, 6.41, 10.471], [2.156, 9.032, 4.95], [2.663, 8.233, 7.746]]}}, "run_times": ["melt and quench on the learned potential PET-MAD-S 1.6, 6 runs (100 atoms): 2,100 to 5,028 s each on 16 vCPUs (AMD EPYC, Intel Xeon).", "r²SCAN+rVV10 relaxation in VASP, 6 runs (100 atoms): 962 to 9,363 s each on 16 vCPUs (AMD EPYC, Intel Xeon).", "r²SCAN response to a field in VASP, 4 runs (100 atoms): 1,971 to 5,122 s each on 16 vCPUs (AMD EPYC, Intel Xeon).", "r²SCAN+rVV10 force constants in VASP, 4 runs (100 atoms): 1,336 to 2,277 s each on 16 vCPUs (AMD EPYC).", "r²SCAN+rVV10 elastic constants in VASP, 6 runs (100 atoms): 1,823 to 4,264 s each on 16 vCPUs (AMD EPYC, Intel Xeon).", "HSE06 levels in VASP, 4 runs (100 atoms): 212 to 546 s each on 16 vCPUs (AMD EPYC, Intel Xeon).", "r²SCAN optical spectrum in VASP, 4 runs (100 atoms): 1,207 to 2,923 s each on 16 vCPUs (AMD EPYC, Intel Xeon)."]}